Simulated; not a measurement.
{"formula": "MgZrAu", "space_group": "P-62m", "property": "electric field gradients and quadrupole couplings", "method": {"name": "r²SCAN", "program": "dft", "known_error": "These runs use's own PAW data, which differ from the ground state's."}, "notes": ["The gradients are for atoms at rest. Vzz is the tensor's principal value of largest size. A coupling is the size of eQVzz/h, for the isotope's tabulated quadrupole moment Q (Stone, IAEA, INDC(NDS)-0833, 2021). A site's number counts its element's sites in the structure's order.", "Spin–orbit coupling is left out, which can move the gradients at and beside Au. In our tests it moved some heavy elements' by next to nothing, and Bi's in Bi₂Se₃ by over half."], "caution": "Some of these results are doubtful; see the notes after them.", "structure": {"cell": {"a": 6.947, "c": 4.272}, "sites": [["Mg", "3f", 0.247, 0, 0], ["Zr", "3g", 0.5828, 0, 0.5], ["Au", "1b", 0, 0, 0.5], ["Au", "2c", "1/3", "2/3", 0]], "relaxed_in": "r²SCAN", "starting_structure": "a calculated one from the Open Quantum Materials Database"}, "values": {"sites": {"Mg": {"Vzz_1e21_V_per_m2": 0.23, "asymmetry": 0.2, "isotope": "25Mg", "quadrupole_coupling_size_MHz": 1.09, "highest_NQR_line_MHz": 0.324}, "Zr": {"Vzz_1e21_V_per_m2": 5.58, "asymmetry": 0.81, "isotope": "91Zr", "quadrupole_coupling_size_MHz": 23.7, "highest_NQR_line_MHz": 6.48}, "Au1": {"Vzz_1e21_V_per_m2": -9.95, "asymmetry": 0.0, "Vzz_axis": "along c", "isotope": "197Au", "quadrupole_coupling_size_MHz": 132, "highest_NQR_line_MHz": 65.8}, "Au2": {"Vzz_1e21_V_per_m2": -18.9, "asymmetry": 0.0, "Vzz_axis": "along c", "isotope": "197Au", "quadrupole_coupling_size_MHz": 249, "highest_NQR_line_MHz": 125}}}, "ground_state": {"method": "r²SCAN", "program": "dft", "energy_above_hull_meV_per_atom": 34, "magnetic_order": "none"}, "notes_on_the_results": {"notes": ["By Löwdin's projections in the DFT code, Au1's d orbitals hold 9.65 electrons, and dxy + dx²−y² − (dxz + dyz)/2 − dz² is −0.08, with z along the axis of Vzz; Au2's d orbitals hold 9.58 electrons, and dxy + dx²−y² − (dxz + dyz)/2 − dz² is +0.05, with z along the axis of Vzz. These counts move charge from anions to cations, so they compare only between sites with like neighbours, and to about 0.03 electron. A positive imbalance makes Vzz more positive, but uneven p orbitals, which aren't counted, often outweigh it.", "The gradient at Au1 and Au2 is less sure than the known error says. Those of linear gold(I) were 11 to 38% too small, and those of square-planar gold(III) up to 1.9 mm/s off, most of all where the measured one is near zero.", "At Mg and Zr, a coarser mesh of k-points may change the gradient by up to a quarter, or by 0.04 × 10²¹ V/m² where it is small.", "Where the asymmetry is near 1, Vzz's sign and axis say little.", "The remaining notes are on the crystal's structure and ground state.", "The crystal's relaxation moved far from the starting structure.", "The crystal lies 34 meV per atom above another structure of this formula, one built by analogy with a form of ScMgAu, in space group P6_3/mmc."]}, "run_times": {"this_property": ["r²SCAN single point with electric field gradients (9 atoms, 2,736 k-points): 56 s on 4 vCPUs (Intel Xeon).", "r²SCAN single point with electric field gradients on a coarser k-mesh as a check (9 atoms, 1,215 k-points): 27 s on 4 vCPUs (Intel Xeon).", "r²SCAN single point (9 atoms, 588 k-points): 30 s on 4 vCPUs (AMD EPYC).", "Together these used 7.5 vCPU-minutes."]}}